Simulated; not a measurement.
{"material": "LaAl₀.₂₅Sc₀.₇₅O₃/Ba₀.₅Ca₀.₅HfO₃ on Ba₀.₅Ca₀.₅HfO₃(001)", "family": "junctions of perovskite oxides", "design": {"substrate": "Ba0.5Ca0.5HfO3", "face": "001", "first": "LaAl0.25Sc0.75O3", "second": "Ba0.5Ca0.5HfO3"}, "junction": "LaAl₀.₂₅Sc₀.₇₅O₃/Ba₀.₅Ca₀.₅HfO₃ on Ba₀.₅Ca₀.₅HfO₃(001)", "structure": "perovskite", "substrate": "Ba₀.₅Ca₀.₅HfO₃", "face": "(001)", "method": {"program": "dft", "version": "0.2.0 for most permittivities and relaxations of superlattices", "settings": "PAW at 520 eV. Each layer is relaxed in r²SCAN as a strained bulk crystal. Its band edges are those of a dielectric-dependent hybrid, which is PBE0 with its share of exact exchange set once to the inverse of the layer's electronic permittivity in r²SCAN. r²SCAN adds the shifts from a finer k-mesh and from spin–orbit coupling. The potentials at the atoms of an r²SCAN superlattice line up the two layers, whose middles are held while the interfaces relax, and the barriers are the mean of its two interfaces'."}, "check_against_measurements": {"summary": "The barrier for holes was compared with five measured junctions (Schafranek et al., 2011; Treske et al., 2015; Baniecki et al., 2017; Kim et al., 2019; Hoffmann et al., 2026), which are too few for a verdict. Two of the five are photoemission values that their authors think 0.3 and 0.4 eV too small, and two more junctions were left out since laboratories disagree. Its mean error was 0.58 eV in a value, more than the measured values' mean size of 0.34 eV, and 0.43 eV in a change between two junctions, which beats predicting no change (0.73 eV) only through one of the five. Two barriers calculated as 1.1 eV were measured as 0.16 and 0.30 eV, and one calculated as −0.54 eV as 0.15 eV. HSE06, which hadn't been chosen beforehand, did better on the same five, with 0.37 eV in a value and 0.16 eV in a change. The barrier for electrons did worse than predicting no change, with a mean error of 1.2 eV on six junctions, whose values were derived from valence offsets and gaps, or from tunnelling fits that their authors call underestimates (Kim et al., 2017 and 2019; Cho et al., 2021). Alloys and the gaps are unchecked.", "properties": {"barrier for holes": {"bar": "missed, with too few cases, an error in a change of 0.43 eV, against a bar of 0.35 and 0.73 for predicting no change, and an error in a value of 0.58 eV, against a bar of 0.17", "least_change_taken_as_resolved": "0.75 eV"}}, "failed": {"barrier for electrons": "an error in a change of 0.83 eV, against a bar of 0.13 and 0.27 for predicting no change"}}, "warnings": "An alloy is one small ordered cell, the interfaces are undoped, and the atoms don't vibrate. Whether a layer could be grown, or would relax its strain, separate or take another structure, is untested. Each bulk layer keeps a centre of inversion, so a ferroelectric is calculated unpolarised. The superlattice's free planes can polarise. In five junctions with a titanate, barring their moves in the plane changed the r²SCAN line-up by up to 0.05 eV. Relaxed in the DFT code's r²SCAN, eleven alloys' lattice constants lay from 0.1% below to 0.8% above the interpolated ones, so an alloy's strains can be out by that much. Two B cations in equal amounts are in rock-salt order, whose gap may be far from a random alloy's. The layers share an AO plane at one interface and a BO₂ plane at the other, and the barriers are the mean of the two. Those planes leave no charge even where the cations' valences differ, so any electron gas is left out.", "definitions": "The barrier for electrons is the second layer's conduction edge less the first's, and that for holes is the first's valence edge less the second's. Of the four methods, the last is the result, and the only one that the check against measurements speaks of. The substrate only sets the lattice in the plane. Strain is positive under tension, against a lattice that in an alloy is interpolated linearly between calculated ones.", "barriers_from_the_first_layer_into_the_second_eV": {"r²SCAN": {"electrons": -0.467, "holes": 0.497}, "HSE06": {"electrons": -0.783, "holes": 0.523}, "dielectric-dependent hybrid": {"electrons": -0.694, "holes": 0.621}, "that hybrid with spin–orbit coupling": {"electrons": -0.734, "holes": 0.592}}, "calculated_alignment": "staggered (type II)", "layers": [{"material": "LaAl₀.₂₅Sc₀.₇₅O₃", "is_an_ordered_model_of_an_alloy": true, "strains_along_the_cell_vectors_in_the_plane_percent": [2.38, 2.38], "principal_strains_in_the_plane_percent": [2.38, 2.38], "strain_along_the_growth_percent": -1.57, "mean_bonds_A": {"Al–O": 1.98, "Sc–O": 2.111}, "mean_B_O_B_angles_degrees": {"in the plane": 153.1, "across the plane": 149.3}, "electronic_permittivity_r2scan": 4.57, "share_of_exact_exchange": 0.219, "orbitals_of_the_edges_r2scan": {"valence": {"O 2p": 0.976, "La 5p": 0.008, "La 5d": 0.007, "La 4f": 0.005}, "conduction": {"O 2p": 0.03, "Sc 3d": 0.552, "La 5d": 0.118, "La 4f": 0.298}}, "gap_eV": {"r²SCAN": 4.429, "HSE06": 5.76, "dielectric-dependent hybrid": 6.195, "that hybrid with spin–orbit coupling": 6.193}, "structure_before_relaxing_A": {"symbols": ["O", "O", "O", "O", "O", "O", "O", "O", "O", "O", "O", "O", "Al", "Sc", "Sc", "Sc", "La", "La", "La", "La"], "cell": [[5.774, 0.0, 0.0], [0.0, 5.774, 0.0], [0.0, 0.0, 7.865403]], "positions": [[1.29915, 1.58785, -0.196614], [4.18615, 1.29915, 0.196614], [1.58785, 4.47485, -0.196614], [4.47485, 4.18615, 0.196614], [0.28873, 0.0, 1.966351], [2.59827, 2.887, 1.966351], [1.29915, 1.58785, 4.129316], [4.18615, 1.29915, 3.736087], [1.58785, 4.47485, 4.129316], [4.47485, 4.18615, 3.736087], [-0.28873, 0.0, 5.899052], [3.17573, 2.887, 5.899052], [0.0, 0.0, 0.0], [2.887, 2.887, 0.0], [0.0, 0.0, 3.932702], [2.887, 2.887, 3.932702], [2.887, 0.0, 1.966351], [0.0, 2.887, 1.966351], [2.887, 0.0, 5.899052], [0.0, 2.887, 5.899052]]}, "structure_after_relaxing_A": {"symbols": ["O", "O", "O", "O", "O", "O", "O", "O", "O", "O", "O", "O", "Al", "Sc", "Sc", "Sc", "La", "La", "La", "La"], "cell": [[5.774, 0.0, 0.0], [0.0, 5.774, 0.0], [-0.000585, -0.02617, 7.852024]], "positions": [[1.218273, 1.546953, 7.50284], [4.224111, 1.208668, 0.358626], [1.549305, 4.539161, 7.493398], [4.555143, 4.200877, 0.349184], [0.493309, 0.126622, 1.854249], [2.349317, 3.052824, 1.953356], [1.156752, 1.716995, 4.275974], [4.048763, 1.136314, 3.544812], [1.724652, 4.611516, 4.307212], [4.616663, 4.030835, 3.57605], [5.280106, -0.152792, 5.997775], [3.424098, 2.695005, 5.898668], [-0.0, -0.0, -0.0], [2.887, 2.887, -0.0], [-0.000292, -0.013085, 3.926012], [2.886708, 2.873915, 3.926012], [2.919499, -0.208931, 1.919675], [-0.031528, 2.647742, 1.920936], [2.853916, 0.18276, 5.932349], [0.030944, 3.100088, 5.931088]]}}, {"material": "Ba₀.₅Ca₀.₅HfO₃", "is_an_ordered_model_of_an_alloy": true, "strains_along_the_cell_vectors_in_the_plane_percent": [0.0, 0.0], "principal_strains_in_the_plane_percent": [-0.0, -0.0], "strain_along_the_growth_percent": 0.75, "mean_bonds_A": {"Hf–O": 2.088}, "mean_B_O_B_angles_degrees": {"in the plane": 158.1, "across the plane": 157.0}, "electronic_permittivity_r2scan": 4.23, "share_of_exact_exchange": 0.237, "orbitals_of_the_edges_r2scan": {"valence": {"O 2p": 0.974, "Hf 4f": 0.007, "Ba 5p": 0.014}, "conduction": {"O 2p": 0.031, "Hf 5d": 0.968}}, "gap_eV": {"r²SCAN": 4.459, "HSE06": 5.499, "dielectric-dependent hybrid": 6.123, "that hybrid with spin–orbit coupling": 6.051}, "structure_before_relaxing_A": {"symbols": ["O", "O", "O", "O", "O", "O", "O", "O", "O", "O", "O", "O", "Hf", "Hf", "Hf", "Hf", "Ba", "Ca", "Ba", "Ca"], "cell": [[5.774, 0.0, 0.0], [0.0, 5.774, 0.0], [0.0, 0.0, 8.166]], "positions": [[1.29915, 1.58785, -0.204142], [4.18615, 1.29915, 0.204142], [1.58785, 4.47485, -0.204142], [4.47485, 4.18615, 0.204142], [0.288712, 0.0, 2.0415], [2.598288, 2.887, 2.0415], [1.29915, 1.58785, 4.287142], [4.18615, 1.29915, 3.878858], [1.58785, 4.47485, 4.287142], [4.47485, 4.18615, 3.878858], [-0.288712, 0.0, 6.1245], [3.175712, 2.887, 6.1245], [0.0, 0.0, 0.0], [2.887, 2.887, 0.0], [0.0, 0.0, 4.083], [2.887, 2.887, 4.083], [2.887, 0.0, 2.0415], [0.0, 2.887, 2.0415], [2.887, 0.0, 6.1245], [0.0, 2.887, 6.1245]]}, "structure_after_relaxing_A": {"symbols": ["O", "O", "O", "O", "O", "O", "O", "O", "O", "O", "O", "O", "Hf", "Hf", "Hf", "Hf", "Ba", "Ca", "Ba", "Ca"], "cell": [[5.774, 0.0, 0.0], [0.0, 5.774, 0.0], [0.0, 0.0, 8.227497]], "positions": [[1.201723, 1.685291, 7.836983], [4.137501, 1.250491, 0.001253], [1.636499, 4.523509, 8.226244], [4.572277, 4.088709, 0.390513], [0.187644, 0.374067, 2.056874], [2.511681, 2.701006, 2.056874], [1.201723, 1.685291, 4.504261], [4.137501, 1.250491, 4.112495], [1.636499, 4.523509, 4.115001], [4.572277, 4.088709, 3.723235], [5.586356, -0.374067, 6.170622], [3.262319, 3.072994, 6.170622], [0.0, 0.0, -0.0], [2.887, 2.887, -0.0], [0.0, 0.0, 4.113748], [2.887, 2.887, 4.113748], [2.944923, -0.058482, 2.056874], [0.084972, 2.801061, 2.056874], [2.829077, 0.058482, 6.170622], [-0.084972, 2.972939, 6.170622]]}}], "superlattice": {"thicknesses_A": {"Ba₀.₅Ca₀.₅HfO₃": 22.6, "LaAl₀.₂₅Sc₀.₇₅O₃": 25.5}, "atoms_held": [1, 3, 6, 8, 11, 14, 17, 20, 23, 26, 29, 31, 34, 36, 39, 42, 45, 48, 51, 53, 56, 59, 63, 66, 70, 73, 76, 79, 82, 85, 89, 92, 95, 98, 102, 105, 108, 111, 115, 118], "structure_before_relaxing_A": {"symbols": ["O", "O", "O", "O", "O", "O", "O", "O", "O", "O", "O", "O", "O", "O", "O", "O", "O", "O", "O", "O", "O", "O", "O", "O", "O", "O", "O", "O", "O", "O", "O", "O", "O", "Hf", "Hf", "Hf", "Hf", "Hf", "Hf", "Hf", "Hf", "Hf", "Hf", "Hf", "Ba", "Ba", "Ba", "Ca", "Ca", "Ca", "Ba", "Ba", "Ca", "Ca", "Ca", "O", "O", "O", "O", "O", "O", "O", "O", "O", "O", "O", "O", "O", "O", "O", "O", "O", "O", "O", "O", "O", "O", "O", "O", "O", "O", "O", "O", "O", "O", "O", "O", "O", "O", "O", "O", "O", "O", "O", "Al", "Al", "Al", "Sc", "Sc", "Sc", "Sc", "Sc", "Sc", "Sc", "Sc", "Sc", "Sc", "La", "La", "La", "La", "La", "La", "La", "La", "La", "La", "La", "La", "La"], "cell": [[5.774, 0.0, 0.0], [0.0, 5.774, 0.0], [-0.001901, -0.085052, 48.144695]], "positions": [[1.199822, 1.600239, 47.754181], [1.201723, 1.685291, 7.836983], [1.201723, 1.685291, 16.06448], [4.137501, 1.250491, 8.22875], [4.137501, 1.250491, 16.456247], [1.634598, 4.438456, 48.143442], [1.636499, 4.523509, 8.226244], [1.636499, 4.523509, 16.453741], [4.572277, 4.088709, 8.61801], [4.572277, 4.088709, 16.845507], [0.187644, 0.374067, 2.056874], [0.187644, 0.374067, 10.284371], [0.187644, 0.374067, 18.511868], [2.511681, 2.701006, 2.056874], [2.511681, 2.701006, 10.284371], [2.511681, 2.701006, 18.511868], [1.201723, 1.685291, 4.504261], [1.201723, 1.685291, 12.731758], [1.201723, 1.685291, 20.959255], [4.137501, 1.250491, 4.112495], [4.137501, 1.250491, 12.339992], [4.137501, 1.250491, 20.567489], [1.636499, 4.523509, 4.115001], [1.636499, 4.523509, 12.342498], [1.636499, 4.523509, 20.569995], [4.572277, 4.088709, 3.723235], [4.572277, 4.088709, 11.950732], [4.572277, 4.088709, 20.178229], [5.586356, 5.399933, 6.170622], [5.586356, 5.399933, 14.398119], [3.262319, 3.072994, 6.170622], [3.262319, 3.072994, 14.398119], [3.262319, 3.072994, 22.625616], [0.0, 0.0, 0.0], [0.0, 0.0, 8.227497], [0.0, 0.0, 16.454994], [2.887, 2.887, 8.227497], [2.887, 2.887, 16.454994], [0.0, 0.0, 4.113748], [0.0, 0.0, 12.341245], [0.0, 0.0, 20.568742], [2.887, 2.887, 4.113748], [2.887, 2.887, 12.341245], [2.887, 2.887, 20.568742], [2.944923, 5.715518, 2.056874], [2.944923, 5.715518, 10.284371], [2.944923, 5.715518, 18.511868], [0.084972, 2.801061, 2.056874], [0.084972, 2.801061, 10.284371], [0.084972, 2.801061, 18.511868], [2.829077, 0.058482, 6.170622], [2.829077, 0.058482, 14.398119], [5.689028, 2.972939, 6.170622], [5.689028, 2.972939, 14.398119], [5.689028, 2.972939, 22.625616], [1.218712, 1.566581, 24.239439], [1.218127, 1.540411, 32.091463], [1.217542, 1.514241, 39.943487], [4.223965, 1.202126, 24.947249], [4.22338, 1.175956, 32.799273], [4.222795, 1.149786, 40.651297], [4.224111, 1.208668, 0.358626], [1.549744, 4.558789, 24.229997], [1.549159, 4.532619, 32.082021], [1.548574, 4.506449, 39.934045], [4.554997, 4.194335, 24.937807], [4.554412, 4.168165, 32.789831], [4.553827, 4.141995, 40.641855], [4.555143, 4.200877, 0.349184], [0.493163, 0.12008, 26.442872], [0.492578, 0.09391, 34.294896], [0.491993, 0.06774, 42.14692], [2.349171, 3.046282, 26.541979], [2.348586, 3.020112, 34.394003], [2.348001, 2.993942, 42.246027], [1.156606, 1.710453, 28.864597], [1.156021, 1.684283, 36.716621], [1.155436, 1.658113, 44.568645], [4.048617, 1.129772, 28.133435], [4.048032, 1.103602, 35.985459], [4.047447, 1.077432, 43.837483], [1.724506, 4.604974, 28.895835], [1.723921, 4.578804, 36.747859], [1.723336, 4.552634, 44.599883], [4.616517, 4.024293, 28.164673], [4.615932, 3.998123, 36.016697], [4.615347, 3.971953, 43.868721], [5.280545, 5.640836, 22.734374], [5.27996, 5.614666, 30.586398], [5.279375, 5.588496, 38.438422], [5.27879, 5.562326, 46.290446], [3.423952, 2.688463, 30.487291], [3.423367, 2.662293, 38.339315], [3.422782, 2.636123, 46.191339], [-0.000146, -0.006542, 24.588623], [-0.000731, -0.032712, 32.440647], [-0.001316, -0.058882, 40.292671], [2.886854, 2.880458, 24.588623], [2.886269, 2.854288, 32.440647], [2.885684, 2.828118, 40.292671], [2.887, 2.887, 0.0], [-0.000438, -0.019627, 28.514635], [-0.001023, -0.045797, 36.366659], [-0.001608, -0.071967, 44.218683], [2.886562, 2.867373, 28.514635], [2.885977, 2.841203, 36.366659], [2.885392, 2.815033, 44.218683], [2.919353, 5.558527, 26.508298], [2.918768, 5.532357, 34.360322], [2.918183, 5.506187, 42.212346], [5.742326, 2.6412, 26.509559], [5.741741, 2.61503, 34.361583], [5.741156, 2.58886, 42.213607], [2.854355, 0.202388, 22.668948], [2.85377, 0.176218, 30.520972], [2.853185, 0.150048, 38.372996], [2.8526, 0.123878, 46.22502], [0.030798, 3.093546, 30.519711], [0.030213, 3.067376, 38.371735], [0.029628, 3.041206, 46.223759]]}, "structure_after_relaxing_A": {"symbols": ["O", "O", "O", "O", "O", "O", "O", "O", "O", "O", "O", "O", "O", "O", "O", "O", "O", "O", "O", "O", "O", "O", "O", "O", "O", "O", "O", "O", "O", "O", "O", "O", "O", "Hf", "Hf", "Hf", "Hf", "Hf", "Hf", "Hf", "Hf", "Hf", "Hf", "Hf", "Ba", "Ba", "Ba", "Ca", "Ca", "Ca", "Ba", "Ba", "Ca", "Ca", "Ca", "O", "O", "O", "O", "O", "O", "O", "O", "O", "O", "O", "O", "O", "O", "O", "O", "O", "O", "O", "O", "O", "O", "O", "O", "O", "O", "O", "O", "O", "O", "O", "O", "O", "O", "O", "O", "O", "O", "O", "Al", "Al", "Al", "Sc", "Sc", "Sc", "Sc", "Sc", "Sc", "Sc", "Sc", "Sc", "Sc", "La", "La", "La", "La", "La", "La", "La", "La", "La", "La", "La", "La", "La"], "cell": [[5.774, 0.0, 0.0], [0.0, 5.774, 0.0], [-0.001901, -0.085052, 48.144695]], "positions": [[1.281658, 1.507336, 47.732345], [1.201723, 1.685291, 7.836983], [1.184939, 1.690313, 16.090063], [4.137501, 1.250491, 8.22875], [4.134842, 1.252998, 16.51847], [1.687049, 4.469624, 47.805158], [1.636499, 4.523509, 8.226244], [1.631861, 4.522521, 16.432749], [4.572277, 4.088709, 8.61801], [4.563345, 4.084219, 16.835372], [0.256649, 0.324175, 2.098852], [0.187644, 0.374067, 10.284371], [0.222554, 0.326622, 18.54194], [2.419292, 2.790862, 2.101527], [2.511681, 2.701006, 10.284371], [2.471074, 2.769814, 18.532172], [1.166854, 1.69693, 4.532625], [1.201723, 1.685291, 12.731758], [1.276616, 1.628055, 21.022346], [4.128913, 1.263205, 4.046194], [4.137501, 1.250491, 12.339992], [4.076231, 1.136941, 20.535441], [1.615604, 4.530711, 4.196788], [1.636499, 4.523509, 12.342498], [1.734283, 4.568853, 20.888625], [4.542969, 4.102941, 3.766624], [4.572277, 4.088709, 11.950732], [4.665053, 4.020382, 20.156978], [5.554608, 5.413566, 6.18998], [5.586356, 5.399933, 14.398119], [3.268458, 3.054618, 6.183763], [3.262319, 3.072994, 14.398119], [3.438322, 2.866416, 22.564735], [0.001874, -0.00021, 0.069086], [0.0, -0.0, 8.227497], [-0.003873, -0.016789, 16.475608], [2.887, 2.887, 8.227497], [2.874677, 2.88459, 16.462878], [-0.01402, -0.011319, 4.145316], [-0.0, -0.0, 12.341245], [0.005474, 0.000556, 20.652184], [2.85282, 2.886927, 4.118402], [2.887, 2.887, 12.341245], [2.948724, 2.885753, 20.599427], [2.924057, 5.681534, 2.053654], [2.944923, 5.715518, 10.284371], [2.9313, 5.685662, 18.547473], [0.035722, 2.749363, 2.206062], [0.084972, 2.801061, 10.284371], [0.062885, 2.750575, 18.433595], [2.830577, 0.065847, 6.175863], [2.829077, 0.058482, 14.398119], [5.682256, 2.984744, 6.202571], [5.689028, 2.972939, 14.398119], [5.822916, 3.088913, 22.737636], [1.241383, 1.544985, 24.1821], [1.218127, 1.540411, 32.091463], [1.220392, 1.510499, 39.930111], [4.214037, 1.163438, 24.830262], [4.22338, 1.175956, 32.799273], [4.227546, 1.147521, 40.642183], [4.126869, 1.173808, 0.124636], [1.574321, 4.557808, 24.225912], [1.549159, 4.532619, 32.082021], [1.548972, 4.500525, 39.928968], [4.570999, 4.191303, 24.916323], [4.554412, 4.168165, 32.789831], [4.552425, 4.139752, 40.628233], [4.720353, 4.006804, 0.451156], [0.494227, 0.128273, 26.411155], [0.492578, 0.09391, 34.294896], [0.499488, 0.063343, 42.117144], [2.369398, 3.028932, 26.503381], [2.348586, 3.020112, 34.394003], [2.344628, 2.975255, 42.233637], [1.169904, 1.704, 28.853554], [1.156021, 1.684283, 36.716621], [1.18199, 1.62166, 44.57621], [4.058609, 1.123703, 28.103018], [4.048032, 1.103602, 35.985459], [4.063578, 1.078175, 43.841194], [1.739829, 4.603918, 28.868529], [1.723921, 4.578804, 36.747859], [1.723009, 4.539886, 44.55121], [4.634036, 4.013842, 28.13322], [4.615932, 3.998123, 36.016697], [4.605735, 3.972411, 43.783474], [5.350891, 5.543752, 22.656623], [5.283214, 5.610956, 30.573262], [5.279375, 5.588496, 38.438422], [5.268297, 5.452318, 46.188309], [3.426431, 2.687233, 30.475403], [3.423367, 2.662293, 38.339315], [3.436407, 2.714732, 46.188739], [0.029488, -0.048646, 24.548091], [-0.000731, -0.032712, 32.440647], [0.003538, -0.060077, 40.275136], [2.881952, 2.88354, 24.52952], [2.886269, 2.854288, 32.440647], [2.885906, 2.824699, 40.285122], [2.951342, 2.896149, 0.083861], [0.008606, -0.022063, 28.489291], [-0.001023, -0.045797, 36.366659], [0.014627, -0.105532, 44.149026], [2.898774, 2.859514, 28.488868], [2.885977, 2.841203, 36.366659], [2.897414, 2.827918, 44.210314], [2.936261, 5.542769, 26.483305], [2.918768, 5.532357, 34.360322], [2.934554, 5.497883, 42.196303], [5.755276, 2.634751, 26.445109], [5.741741, 2.61503, 34.361583], [5.747424, 2.586453, 42.184494], [2.875875, 0.175872, 22.722417], [2.853278, 0.174934, 30.508265], [2.853185, 0.150048, 38.372996], [2.86607, 0.168259, 46.158575], [0.036152, 3.09038, 30.500468], [0.030213, 3.067376, 38.371735], [0.040643, 2.985922, 46.215945]]}}, "run_times": ["r²SCAN relaxation of a strained layer in the DFT code, 4 runs (20 atoms): 48 to 120 s each on 16 vCPUs (AMD EPYC, Intel Xeon).", "r²SCAN bands and permittivity of a strained layer in the DFT code, 2 runs (20 atoms): 170 to 203 s each on 16 vCPUs (AMD EPYC, Intel Xeon).", "r²SCAN, HSE06, dielectric-dependent hybrid and spin–orbit levels of a strained layer in the DFT code, 2 runs (20 atoms): 296 to 476 s each on 16 vCPUs (AMD EPYC, Intel Xeon).", "r²SCAN relaxation of the superlattice (120 atoms): 343 s on 16 vCPUs (Intel Xeon)."]}